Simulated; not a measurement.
{"formula": "K2LiInAs2", "space_group": "Cmce", "property": "point defect", "of": {"defect": "Sn on In's site"}, "method": {"name": "r²SCAN+rVV10 supercell at one k-point, searched from several starting structures in PBEsol, corrected for its size, and set against HSE06's band edges", "program": "VASP 6.6.1, with our DFT code for the band edges and the permittivity, and pydefect 0.10.1 for the correction"}, "notes": ["Charges from +1 to −1 were calculated, in a supercell of 48 atoms whose images lie 11.9 Å apart. There, at one mean-value k-point, away from Γ, VASP relaxed eleven defect structures with PBEsol, and then, with r²SCAN+rVV10, the best at each charge that the defect held. A relaxation stops, often at its first step in the second functional, once it is predicted to gain under 4 meV more in the first or 8 meV in the second, and that gain is counted. One that runs out of steps may have up to 50 meV left. The size correction (after Kumagai and Oba) uses a static permittivity of 9.0 to 14.0 by axis.", "Only the nearest neighbours are listed, so longer bonds may be left out.", "The remaining notes are on the crystal's structure and ground state.", "The gap in r²SCAN+rVV10 is typically 20 to 30% too narrow, by our tests."], "values": {"host_band_gap_eV": 1.42, "stable_charges": [1, 0], "transition_levels": [{"charges": "+1/0", "above_valence_band_eV": 1.32, "below_conduction_band_eV": 0.09}], "formation_energy_with_fermi_level_at_valence_band_top_eV": {"+1": -0.55, "0": 0.77, "-1": 2.33}, "formation_energy_with_fermi_level_in_mid_gap_eV": 0.16, "growth_for_these_energies": {"favours_the_defect": "most", "chemical_potentials_from_elements_at_0_K_eV": {"Sn": -0.02, "In": -0.52}, "in_equilibrium_with": ["solid KSnAs from the Materials Project", "solid K₃Li₂SnAs₃ (structure by analogy)"]}, "unpaired_electrons": {"+1": 0, "0": 1}}, "structure": {"cell": {"a": 12.818, "b": 15.461, "c": 6.367}, "sites": [["K", "8e", 0.25, 0.1766, 0.25], ["K", "8f", 0, 0.1741, 0.7263], ["Li", "8d", 0.3805, 0, 0], ["In", "8d", 0.1319, 0, 0], ["As", "8e", 0.25, 0.3987, 0.25], ["As", "8f", 0, 0.0984, 0.2312]], "relaxed_in": "r²SCAN+rVV10", "starting_structure": "a measured one from the Crystallography Open Database"}, "ground_state": {"method": "r²SCAN+rVV10", "program": "our DFT code", "energy_above_hull_meV_per_atom": 0, "magnetic_order": "none"}, "notes_on_the_results": {"notes": ["Aligned by the mean electrostatic potential, HSE06's valence-band top lies 0.18 eV below r²SCAN+rVV10's, and its conduction-band bottom 0.08 eV above r²SCAN+rVV10's, whose gap is 1.15 eV with the supercell's settings. Unless it is said below, a deep level stays put while those edges move, so its depth changes by that edge's shift.", "No negative state was found to be stable in the gap (though the crossing (0/−1) lies only 0.15 eV inside the conduction band).", "At a charge of +1, it has 4 As at 2.65 Å and 3 Li at 3.23 Å, where In had 4 As at 2.70 Å and 3 Li at 3.19 Å. At a charge of 0, with one unpaired electron and 70% of the atoms' spin on one Sn and four As, it has 4 As at 2.77 Å and 3 Li at 3.21 Å, where In had 4 As at 2.70 Å and 3 Li at 3.19 Å.", "With the Fermi level less than 0.55 eV above the valence-band top its energy is below zero, so it would form until it had pushed the Fermi level back."], "on_the_method": {"known_error": "Twenty donors' levels were 0.15 eV from measured ones on average, but the seven deeper than 0.1 eV were 0.4 off and the worst 1.4; formation energies were 0.5 eV off for Schottky and Frenkel pairs, nearly all in halides, and a like calculation of neutral oxygen vacancies was 0.8 eV off."}}, "run_times": {"this_property": ["Our DFT code, r²SCAN single point (24 atoms, 16 k-points): 22 s on 4 vCPUs (AMD EPYC).", "Our DFT code, r²SCAN single point (24 atoms, 72 k-points): 12 s on 16 vCPUs (AMD EPYC).", "Our DFT code, r²SCAN single point with band energies (24 atoms, 16 k-points, bands at 31 k-points): 12 s on 16 vCPUs (AMD EPYC).", "Our DFT code, r²SCAN single point with band energies, 3 runs (24 atoms, 16 k-points): from 27 s (bands at 9 k-points) to 31 s (bands at 5 k-points) on 4 vCPUs (AMD EPYC), summing to 86 s.", "Our DFT code, HSE06 single point with band energies (24 atoms, 45 k-points, bands at 1 k-point): 5.1 min on 32 vCPUs (AMD EPYC).", "Our DFT code, r²SCAN single point with band energies (24 atoms, 45 k-points, bands at 4 k-points): 12 s on 16 vCPUs (AMD EPYC).", "Our DFT code, r²SCAN DFPT Γ-point phonons, permittivity and Born charges with their ground state (24 atoms, 45 k-points, further k-points of its own for the field's response): 2.9 min on 16 vCPUs (AMD EPYC).", "pydefect, finite-size charge corrections, 11 runs: 2 to 3 s each on 4 vCPUs (Intel Xeon), summing to 23 s.", "Its runs, timed or not, include those on the perfect crystal, and any on an element, but not those behind its hull of competing phases."]}}